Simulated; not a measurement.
{"formula": "C8H6Cl2LiN2O5", "space_group": "P-1", "property": "refractive index and optical absorption", "method": {"name": "r²SCAN+rVV10 by independent particles, moved to HSE06's gap, without excitons, local fields, phonons or spin–orbit coupling", "program": "dft", "known_error": "In our tests on three crystals of molecules or rare-gas atoms the refractive index was 6 to 9% too high, partly because their relaxed cells are denser than the measured ones."}, "notes": ["Local fields, which are strong in a molecule or a molecular ion, would lower the index most along its bonds, and can halve the birefringence, though they hardly changed a carbonate's.", "The onsets rest on HSE06's gap, which is too narrow in such crystals, and leave out excitons, which lower a real edge and so take back much of that error, or reverse it. In our two tests, that gap lay 0.3 and 0.4 eV above the measured edge of absorption.", "Coordinates of k are in the reciprocal axes of the conventional cell."], "caution": "The crystal's structure or ground state is in some doubt; see the notes after the results.", "structure": {"cell": {"a": 7.745, "b": 7.88, "c": 10.285, "alpha": 94.23, "beta": 106.7, "gamma": 109.37}, "sites": [["Li", "2i", 0.1489, 0.3182, 0.0084], ["C", "2i", 0.1282, 0.3397, 0.4033], ["C", "2i", 0.1711, 0.4045, 0.5401], ["C", "2i", 0.2416, 0.4369, 0.3213], ["C", "2i", 0.3309, 0.5767, 0.6138], ["C", "2i", 0.3939, 0.6129, 0.3912], ["C", "2i", 0.4259, 0.1458, 0.4017], ["C", "2i", 0.4358, 0.6794, 0.5304], ["C", "2i", 0.4874, 0.7127, 0.3063], ["O", "2i", 0.1269, 0.8362, 0.0576], ["O", "2i", 0.1943, 0.5391, 0.9393], ["O", "2i", 0.2066, 0.3744, 0.1991], ["O", "2i", 0.3197, 0.1804, 0.006], ["O", "2i", 0.3706, 0.6346, 0.7386], ["N", "2i", 0.3155, 0.0034, 0.3403], ["N", "2i", 0.4433, 0.2134, 0.7696], ["H", "2i", 0.1809, 0.9476, 0.023], ["H", "2i", 0.1826, 0.6487, 0.98], ["H", "2i", 0.1907, 0.8731, 0.1573], ["H", "2i", 0.2356, 0.5659, 0.86], ["H", "2i", 0.3766, 0.1903, 0.9322], ["H", "2i", 0.4266, 0.2342, 0.0929], ["Cl", "2i", 0.0353, 0.2892, 0.6321], ["Cl", "2i", 0.0628, 0.8566, 0.6825]], "relaxed_in": "r²SCAN+rVV10", "starting_structure": "a measured one from the Crystallography Open Database"}, "values": {"refractive_index_at_long_wavelengths": 2.06, "electronic_permittivity": 4.25, "refractive_index_at_589_nm": 2.07, "refractive_index_at_589_nm_by_polarisation": {"at 28° from a": 0.99, "at 47° from b": 2.41, "at 27° from c": 2.45}, "birefringence_at_long_wavelengths": 0.143, "birefringence_at_589_nm": 1.458, "abbe_number": null, "onset_of_direct_absorption_at_1_per_μm_eV": 1.26, "onset_above_band_gap_eV": 0.01, "onset_of_direct_absorption_at_10_per_μm_eV": 1.26, "direct_absorption_at_589_nm_per_μm": 0, "efficiency_of_an_ideal_solar_cell_0.5_μm_thick_by_direct_absorption_percent": 12.4}, "ground_state": {"method": "r²SCAN+rVV10", "program": "dft", "energy_above_hull_meV_per_atom": 311, "magnetic_order": "none"}, "notes_on_the_results": {"notes": ["Every transition is moved up by 0.35 eV, which makes the least direct gap 1.26 eV, as in HSE06. That is also its band gap, to within 0.02 eV.", "The transition across r²SCAN+rVV10's least direct gap, at the zone-boundary point k = (0, 0.5, 0), is weak: its Kane energy 2|p|²/m is 0.18 eV, as a mean over polarisations. The first transition at that point whose mean Kane energy is 1 eV or more lies 2.72 eV higher. But absorption is strong just above that gap, so the transition across the least direct gap doesn't describe the edge.", "Some polarisation reaches 1 per μm at 1.26 eV, and each has done so by 2.25 eV. But they don't all reach it at once until 3.95 eV.", "Up to 8 eV, the mean ε₂, smoothed by 0.1 eV, has 5 peaks, of which the lowest in energy and the most prominent are 3.5 at 2.5 eV, 2.9 at 3.0 eV, 2.9 at 4.2 eV and 2.8 at 6.5 eV.", "The mean index rises by 0.2144 from 656 to 486 nm, for an Abbe number of 5.0, which doesn't count, since the crystal absorbs at or near those wavelengths.", "Sunlight (AM1.5G) offers 37.5 mA/cm² above the band gap of 1.25 eV, of which a film 500 nm thick on a mirror, with no reflection at its front, absorbs 14.4. With only the radiative loss of a perfect absorber with that gap, a film's efficiency would be 12.4%.", "The remaining notes are on the crystal's structure and ground state.", "In our tests on crystals of molecules, so narrow a gap in r²SCAN+rVV10 was typically 25 to 40% narrower than HSE06's, which may itself be too narrow."]}, "run_times": {"this_property": ["HSE06 single point with band energies (48 atoms, 24 k-points, bands at 4 k-points): 59 s on 32 vCPUs (Intel Xeon).", "r²SCAN+rVV10 single point with independent-particle optics (48 atoms, 60 k-points, 222 bands, k·p interpolation between the k-points): 83 s on 16 vCPUs (Intel Xeon).", "r²SCAN+rVV10 single point with independent-particle optics (48 atoms, 60 k-points, 1 k-point for the optics, 59 empty bands): 23 s on 16 vCPUs (AMD EPYC).", "Together these used 60 vCPU-minutes."]}}